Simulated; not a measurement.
{"material": "amorphous SiO₂/largely crystalline HfO₂ with an oxide layer of 50% In and 50% U", "family": "dipole layers between amorphous silica and largely crystalline hafnia", "design": {"dopant": "U", "codopant": "In", "share": 50}, "added_cations_1e14_per_cm2": {"In": 3.63, "U": 3.63}, "method": "Learned potentials made this structure. NEP89 quenched the two films, and PET-MAD relaxed them, and then, with every mass set to 25 u, melted the middle of the stack at 5000 K, held it at 3200 K for 4.5 ps, cooled it to 1400 K in 9 ps and then to 100 K, and relaxed it. r²SCAN at 500 eV (PAW, Γ point, dipole correction) then relaxed it for up to 12 steps, towards 0.12 eV/Å. Atoms tagged 0 stayed where the potentials put them, and those tagged 2 moved as one body. The undoped stacks' and crystalline oxides' values were calculated beforehand in the DFT code, with the same PAW files. A threshold shift is the vacuum step of a blank, which is the same stack with a layer of HfO₂, less this stack's.", "check_against_measurements": "This method missed its check: for six elements, differences between mean shifts were 0.32 V off, where 0.25 was allowed and predicting no change gives 0.44. That supports a large change's direction, and not its size. The other quantities are unchecked. No measured shift was compared for In. No measured shift was compared for U.", "limits": "There is no silicon channel, gate metal or fixed charge, and the layer was put at the interface by hand. The potentials have no explicit long-range electrostatics. PET-MAD's energies favour large dipoles more than r²SCAN's do, so it probably exaggerates differences between layers. The slab's free faces can set its gap. The melt's height is fixed by an assumed volume for each oxide, which the added thickness mostly repeats.", "note": "This is one small glass. Its step scatters from glass to glass by 0.6 to 1.2 V, depending on the layer, so only the mean of many is a prediction. A state's shares are as the DFT code divides it among the atoms, and another division would give other shares.", "zero_of_the_shifts": "The blank only adds HfO₂ to HfO₂, which should shift nothing, yet its vacuum step lies 0.26 ± 0.05 V from that of the stack with no layer, for an unknown cause. So the zero of these shifts is unsure by about that much, and those from the blank were mostly more negative than the measured ones. This layer's mean shift is negative from the blank and positive from the stack with no layer, so the calculation doesn't show which way it moves a threshold.", "threshold_shift_of_all_cells_V": {"mean": -0.14, "standard_error": 0.062, "cells": 125, "mean_from_the_stack_with_no_layer": 0.115}, "r2SCAN": {"vacuum_step_hafnia_less_silica_eV": -1.209, "slab_gap_eV": 1.771, "highest_filled_state_shares": {"O": 0.94, "Si": 0.0, "Hf": 0.02, "In": 0.01, "U": 0.03}, "lowest_empty_state_shares": {"O": 0.09, "Si": 0.0, "Hf": 0.01, "In": 0.0, "U": 0.9}, "threshold_shift_V": -0.468, "largest_force_left_eV_per_angstrom": 1.127, "dopants": {"In": {"effective_coordination_number": 4.74, "oxygen_bond_angstrom": 2.109, "share_of_its_oxygens_on_Si": 0.25, "share_of_its_oxygens_on_Hf": 0.5}, "U": {"effective_coordination_number": 4.15, "oxygen_bond_angstrom": 2.004, "share_of_its_oxygens_on_Si": 0.1, "share_of_its_oxygens_on_Hf": 0.6}}, "Si_O_Si_bridges": 43, "oxygens_on_one_Si": 10, "O_O_bonds": 0}, "structure_from_the_learned_potentials": {"cell_angstrom": [10.5, 10.5, 30.0], "elements": "O O O O Si O O Si Si Si O O Si O O O O Si Si O O O O O Si Si O Si O O O O O Si Si Si O Si Si Si Si O O O O O O Si O O O O O O O O O O Si Si Si O O Si O O Si O O O Si O O O Hf O O Hf O O O Hf O O Hf O Hf Hf O O O O Hf Hf Hf O O O Hf Hf O O O O O O O Hf Hf Hf Hf O O Hf Hf O O O O Hf O O Hf Hf O Hf O Hf O O O Hf O O O O O O Hf O O O O O In In O O O O In O U O O O O O O U O U O U O O O O In O", "tags": "01001011111001110110111010011010100000000111001001101010000100000110111021211212122221222112111221122222221111111222111112112112121212122222121111111111111111111111111111", "positions_angstrom": [[6.782, 2.084, 7.6], [9.961, 8.446, 10.444], [2.41, 1.189, 8.398], [6.141, 0.869, 5.361], [1.708, 6.476, 11.819], [6.708, 7.78, 6.629], [5.22, 7.916, 11.873], [9.252, 2.309, 11.319], [10.051, 5.082, 9.897], [6.678, 8.576, 12.213], [5.183, 2.199, 12.1], [4.824, 8.987, 5.482], [7.979, 6.825, 7.047], [7.045, 3.173, 14.641], [5.119, 5.921, 9.928], [0.805, 5.618, 10.78], [10.348, 5.186, 8.282], [2.362, 0.284, 9.812], [8.651, 7.596, 9.986], [9.706, 1.882, 8.003], [3.738, 4.642, 17.996], [7.681, 2.201, 11.778], [8.815, 6.025, 10.357], [5.014, 4.557, 7.798], [6.435, 1.197, 11.542], [10.426, 5.354, 6.667], [1.465, 5.712, 6.215], [3.769, 2.508, 11.238], [2.4, 9.27, 9.238], [2.702, 5.34, 8.493], [9.664, 3.591, 10.42], [10.083, 3.88, 6.11], [10.119, 2.225, 12.671], [9.359, 0.531, 8.837], [7.016, 2.098, 5.988], [4.957, 0.007, 6.089], [5.346, 5.989, 5.539], [6.513, 0.741, 8.457], [1.21, 9.049, 8.121], [5.143, 7.518, 6.149], [9.977, 2.309, 6.456], [7.453, 8.275, 10.795], [1.175, 0.023, 10.922], [1.768, 5.697, 13.241], [9.336, 6.486, 6.172], [7.905, 10.429, 8.476], [3.468, 1.02, 10.707], [2.366, 6.455, 7.366], [0.948, 1.643, 6.122], [6.504, 10.246, 12.236], [6.101, 1.083, 9.966], [7.331, 5.355, 7.236], [7.336, 7.922, 13.505], [8.602, 1.874, 5.648], [3.926, 3.563, 10.039], [1.222, 7.476, 7.911], [6.362, 3.542, 5.587], [3.753, 7.246, 7.012], [2.174, 0.802, 6.802], [4.771, 6.413, 11.464], [5.979, 4.816, 6.517], [10.334, 9.829, 8.396], [5.356, 10.391, 7.686], [4.13, 4.898, 9.114], [1.809, 9.721, 6.773], [3.179, 6.458, 11.24], [7.579, 10.495, 16.276], [3.577, 0.885, 5.981], [9.375, 0.981, 10.373], [8.202, 0.5, 14.842], [0.379, 9.215, 11.541], [8.545, 7.534, 8.367], [7.581, 5.666, 22.813], [0.548, 1.511, 18.884], [2.329, 6.786, 23.11], [2.27, 7.043, 21.049], [7.784, 1.9, 18.916], [9.331, 1.534, 23.111], [0.087, 9.305, 18.709], [7.579, 8.193, 22.621], [4.271, 2.144, 18.839], [4.079, 4.202, 24.21], [4.071, 2.945, 22.626], [5.83, 8.158, 24.572], [2.329, 1.537, 23.111], [2.739, 3.067, 12.346], [5.832, 6.784, 23.104], [4.079, 9.451, 24.208], [2.332, 5.352, 24.639], [0.422, 10.389, 15.784], [9.339, 6.913, 20.974], [0.576, 8.192, 22.623], [7.671, 8.228, 20.538], [9.986, 0.688, 14.116], [3.889, 8.217, 20.49], [5.833, 5.35, 24.633], [0.578, 2.943, 22.628], [9.327, 4.261, 20.829], [3.781, 2.968, 16.871], [5.831, 1.534, 23.109], [9.33, 2.907, 24.581], [2.327, 8.159, 24.579], [5.83, 0.098, 24.636], [2.331, 0.1, 24.637], [4.079, 0.42, 22.817], [7.579, 2.942, 22.625], [0.486, 6.763, 18.896], [9.257, 5.633, 19.354], [7.623, 3.079, 20.479], [0.55, 3.031, 20.394], [3.953, 3.182, 20.53], [5.812, 7.392, 20.938], [1.802, 3.557, 16.783], [0.58, 9.448, 24.208], [7.58, 9.447, 24.206], [9.331, 0.097, 24.638], [4.492, 9.892, 19.475], [3.754, 3.442, 14.888], [2.237, 4.23, 20.113], [9.206, 0.268, 19.316], [9.408, 9.427, 20.866], [7.581, 0.418, 22.819], [1.798, 5.226, 18.13], [0.792, 1.659, 16.807], [9.329, 8.156, 24.576], [0.586, 8.241, 20.459], [5.771, 3.794, 16.997], [7.582, 4.2, 24.206], [7.318, 9.883, 19.568], [9.329, 5.35, 24.635], [5.275, 5.365, 12.558], [0.581, 4.199, 24.212], [2.358, 1.82, 20.929], [5.829, 2.91, 24.577], [1.648, 6.45, 16.571], [0.581, 0.416, 22.818], [0.582, 5.664, 22.819], [2.329, 2.909, 24.583], [9.332, 6.783, 23.106], [4.071, 8.194, 22.623], [5.489, 4.603, 20.202], [4.079, 5.668, 22.818], [0.097, 4.203, 18.666], [9.312, 1.743, 20.935], [5.386, 3.743, 13.688], [7.53, 7.306, 15.493], [2.745, 1.184, 17.099], [9.612, 7.731, 16.132], [2.167, 9.476, 20.472], [6.876, 9.073, 16.236], [2.678, 0.414, 19.102], [1.334, 8.022, 12.071], [7.666, 3.353, 16.566], [7.999, 5.305, 16.13], [7.68, 6.944, 18.977], [6.469, 1.145, 16.772], [1.173, 1.918, 14.69], [10.076, 9.758, 12.818], [5.819, 6.61, 16.904], [1.506, 3.772, 13.934], [8.803, 0.055, 17.351], [5.66, 5.774, 18.546], [7.667, 4.408, 18.788], [0.747, 8.312, 16.849], [4.025, 6.95, 18.959], [2.337, 8.977, 17.462], [5.854, 1.987, 20.953], [9.487, 2.598, 16.356], [5.928, 0.75, 18.86], [0.021, 4.435, 14.684]]}, "structure_after_r2SCAN": {"cell_angstrom": [10.5, 10.5, 30.0], "elements": "O O O O Si O O Si Si Si O O Si O O O O Si Si O O O O O Si Si O Si O O O O O Si Si Si O Si Si Si Si O O O O O O Si O O O O O O O O O O Si Si Si O O Si O O Si O O O Si O O O Hf O O Hf O O O Hf O O Hf O Hf Hf O O O O Hf Hf Hf O O O Hf Hf O O O O O O O Hf Hf Hf Hf O O Hf Hf O O O O Hf O O Hf Hf O Hf O Hf O O O Hf O O O O O O Hf O O O O O In In O O O O In O U O O O O O O U O U O U O O O O In O", "tags": "01001011111001110110111010011010100000000111001001101010000100000110111021211212122221222112111221122222221111111222111112112112121212122222121111111111111111111111111111", "positions_angstrom": [[6.782, 2.084, 7.6], [9.962, 8.459, 10.413], [2.41, 1.189, 8.398], [6.141, 0.869, 5.361], [1.682, 6.59, 11.775], [6.708, 7.78, 6.629], [5.153, 8.105, 11.721], [9.213, 2.378, 11.222], [10.031, 5.129, 9.888], [6.597, 8.733, 12.138], [5.129, 2.309, 12.079], [4.824, 8.987, 5.482], [7.979, 6.825, 7.047], [6.759, 3.563, 14.576], [5.06, 5.979, 9.911], [0.764, 5.638, 10.834], [10.348, 5.186, 8.282], [2.348, 0.285, 9.813], [8.632, 7.63, 9.984], [9.706, 1.882, 8.003], [3.378, 4.883, 18.233], [7.657, 2.316, 11.722], [8.794, 6.064, 10.366], [5.014, 4.557, 7.798], [6.391, 1.338, 11.507], [10.426, 5.354, 6.667], [1.465, 5.712, 6.215], [3.693, 2.531, 11.222], [2.397, 9.275, 9.239], [2.702, 5.34, 8.493], [9.621, 3.628, 10.308], [10.083, 3.88, 6.11], [10.143, 2.308, 12.526], [9.359, 0.531, 8.837], [7.016, 2.098, 5.988], [4.957, 0.007, 6.089], [5.346, 5.989, 5.539], [6.513, 0.741, 8.457], [1.21, 9.049, 8.121], [5.143, 7.518, 6.149], [9.977, 2.309, 6.456], [7.46, 8.352, 10.796], [1.154, 0.022, 10.923], [1.988, 5.779, 13.15], [9.336, 6.486, 6.172], [7.905, 10.429, 8.476], [3.447, 1.026, 10.71], [2.366, 6.455, 7.366], [0.948, 1.643, 6.122], [6.461, 10.389, 12.192], [6.072, 1.161, 9.937], [7.331, 5.355, 7.236], [7.154, 8.148, 13.503], [8.602, 1.874, 5.648], [3.904, 3.575, 10.026], [1.222, 7.476, 7.911], [6.362, 3.542, 5.587], [3.753, 7.246, 7.012], [2.174, 0.802, 6.802], [4.638, 6.614, 11.363], [5.979, 4.816, 6.517], [10.334, 9.829, 8.396], [5.356, 10.391, 7.686], [4.13, 4.898, 9.114], [1.809, 9.721, 6.773], [3.067, 6.768, 11.045], [7.444, 11.062, 16.174], [3.577, 0.885, 5.981], [9.339, 1.001, 10.362], [8.042, 0.947, 14.693], [0.299, 9.257, 11.547], [8.545, 7.534, 8.367], [7.112, 6.219, 22.681], [0.086, 2.061, 18.858], [1.86, 7.338, 22.978], [1.794, 7.562, 20.913], [7.262, 2.41, 18.866], [8.862, 2.087, 22.979], [-0.388, 9.834, 18.596], [7.109, 8.745, 22.489], [3.876, 2.489, 18.723], [3.61, 4.754, 24.078], [3.602, 3.498, 22.495], [5.36, 8.711, 24.441], [1.859, 2.089, 22.979], [2.643, 3.091, 12.291], [5.362, 7.337, 22.973], [3.609, 10.004, 24.076], [1.862, 5.904, 24.508], [0.135, 10.68, 15.704], [8.885, 7.464, 20.818], [0.107, 8.745, 22.492], [7.234, 8.75, 20.395], [9.838, 0.852, 13.962], [3.435, 8.674, 20.359], [5.363, 5.903, 24.501], [0.108, 3.495, 22.497], [8.829, 4.81, 20.701], [3.29, 3.36, 16.858], [5.361, 2.087, 22.978], [8.861, 3.46, 24.449], [1.858, 8.711, 24.447], [5.36, 0.651, 24.504], [1.861, 0.653, 24.505], [3.61, 0.972, 22.686], [7.11, 3.495, 22.494], [0.111, 7.288, 18.8], [8.854, 6.147, 19.22], [7.07, 3.662, 20.377], [0.094, 3.582, 20.328], [3.529, 3.704, 20.35], [5.366, 7.889, 20.77], [1.42, 4.075, 16.709], [0.11, 10.0, 24.076], [7.111, 9.999, 24.074], [8.861, 0.65, 24.506], [4.093, 10.3, 19.356], [3.395, 3.634, 14.816], [1.77, 4.78, 20.166], [8.792, 0.859, 19.291], [8.943, 9.984, 20.786], [7.111, 0.97, 22.687], [1.48, 5.716, 18.161], [0.158, 2.067, 16.772], [8.859, 8.708, 24.444], [0.136, 8.789, 20.359], [5.333, 4.25, 16.865], [7.112, 4.753, 24.074], [6.983, 10.316, 19.243], [8.859, 5.902, 24.503], [5.001, 5.608, 12.544], [0.111, 4.752, 24.081], [1.944, 2.342, 20.784], [5.359, 3.462, 24.446], [1.479, 6.919, 16.59], [0.111, 0.968, 22.686], [0.112, 6.217, 22.688], [1.859, 3.462, 24.451], [8.862, 7.336, 22.974], [3.602, 8.747, 22.492], [5.242, 5.014, 20.165], [3.609, 6.221, 22.686], [-0.272, 4.751, 18.608], [8.856, 2.289, 20.839], [5.06, 3.952, 13.611], [7.294, 7.756, 15.505], [2.163, 1.656, 17.08], [9.388, 8.059, 16.104], [1.734, 9.988, 20.412], [6.937, 9.567, 16.315], [2.257, 0.9, 19.048], [1.186, 8.065, 12.195], [7.269, 3.836, 16.508], [7.567, 5.797, 16.094], [7.231, 7.426, 18.846], [6.184, 1.56, 16.608], [0.738, 2.286, 14.752], [9.92, 9.841, 12.755], [5.334, 7.144, 16.864], [1.345, 3.989, 13.848], [8.695, 1.031, 17.177], [5.279, 6.237, 18.465], [7.263, 4.922, 18.618], [0.467, 8.734, 16.854], [3.544, 7.279, 18.882], [2.002, 9.426, 17.582], [5.37, 2.473, 20.857], [9.184, 3.469, 16.285], [5.518, 1.148, 18.686], [-0.294, 4.786, 13.909]]}, "run_times": ["melt and quench of 2 cells with the learned potential PET-MAD, 64 runs (170 atoms): 2,720 to 5,560 s each on 4 vCPUs (AMD EPYC, Intel Xeon).", "r²SCAN relaxation, 128 runs (170 atoms): 458 to 3,159 s each on 16 vCPUs (AMD EPYC, Intel Xeon).", "HSE06 single point, 4 runs (170 atoms): 828 to 1,350 s each on 16 vCPUs (AMD EPYC, Intel Xeon)."]}